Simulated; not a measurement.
{"formula": "Ti3NiO", "space_group": "Cmcm", "property": "relaxed structure and formation energy", "method": {"name": "r²SCAN", "program": "dft", "known_error": "On compounds other than oxides and halides in our tests, it missed measured formation enthalpies by 0.06 eV per atom and volumes by 1.6% on average. Its competing phases and elements may have used any of our builds. Put on one zero, their energies agreed within 0.13 meV per atom in nine of ten, but about one magnetic run in fifty ended in another state."}, "notes": ["A learned potential took the relaxation's first steps, and DFT finished it. No distortion of lower symmetry was looked for, except any that an order of spins or orbitals brings, so the crystal may be unstable against one.", "The hull is built from a list of measured and predicted phases of these elements, in the same method. Most of those were relaxed by a learned potential and then loosely by DFT, which in a few left the potential's cell as it was.", "In our tests the cohesive energies of 22 transition metals missed by 0.4 eV per atom on average, and a compound carries its elements' errors in proportion.", "The states at the Fermi level are averaged over about 0.1 eV.", "A label such as Ti1 counts that element's sites, in the structure's order.", "The formation energy is relative to ω-Ti (lower in r²SCAN than its usual form), ferromagnetic fcc Ni and O₂ molecules."], "structure": {"cell": {"a": 3.043, "b": 10.214, "c": 8.114}, "sites": [["Ti", "4c", 0, 0.0563, 0.25], ["Ti", "8f", 0, 0.366, 0.0563], ["Ni", "4c", 0, 0.7513, 0.25], ["O", "4a", 0, 0, 0]], "relaxed_in": "r²SCAN", "before_relaxation": {"source": "a calculated one from the Alexandria database", "space_group": "Cmcm", "cell": {"a": 3.062, "b": 10.201, "c": 8.167}, "sites": [["Ti", "4c", 0, 0.057, 0.25], ["Ti", "8f", 0, 0.3668, 0.0565], ["Ni", "4c", 0, 0.7519, 0.25], ["O", "4a", 0, 0, 0]]}}, "values": {"formation_energy_eV_per_atom": -1.379, "energy_above_hull_meV_per_atom": 19, "cohesive_energy_eV_per_atom": 5.69, "band_gap_eV": 0.0, "states_at_fermi_level_per_eV_per_atom": 0.72, "unenhanced_sommerfeld_coefficient_mJ_per_K2_per_mol_of_atoms": 1.7, "density_g_per_cm3": 5.75, "volume_Å3_per_atom": 12.61, "magnetic_order": "none", "dimensions_of_bonding": 3, "is_polar": false, "nearest_neighbours_Å": {"Ti–O": 2.1, "Ti–Ni": 2.48}, "neighbours": {"Ti1": "2 O at 2.11 Å (148° apart), 3 Ni (2 at 2.51 and 1 at 3.12 Å) and 10 Ti (4 at 2.93, 4 at 3.02 and 2 at 3.04 Å)", "Ti2": "2 O at 2.10 Å (93° apart), 3 Ni (2 at 2.48 and 1 at 2.76 Å) and 10 Ti at 2.89 to 3.14 Å", "Ni": "9 Ti (8 at 2.48 to 2.76 and 1 at 3.12 Å) and 2 Ni at 3.04 Å", "O": "6 Ti (4 at 2.10 and 2 at 2.11 Å) [OTi₆ octahedron, angles 87 to 93°]"}, "lowest_mixture_of_other_formulas": [{"formula": "Ti4Ni2O", "space_group": "Fd-3m", "share_of_atoms": 0.7, "formation_energy_eV_per_atom": -1.146, "structure_is_from": "the Materials Project"}, {"formula": "Ti2O", "space_group": "Pnnm", "share_of_atoms": 0.3, "formation_energy_eV_per_atom": -1.986, "structure_is_by_analogy": true}], "energy_above_that_mixture_meV_per_atom": 19}, "notes_on_the_results": {"notes": ["Another structure of this formula, one built by analogy in space group I4/mcm, lies 80 meV per atom above the crystal.", "No lower state came from starting with parallel or opposed spins."]}, "run_times": {"relaxation_and_ground_state": ["The learned potential PET-OMat, first guess at the structure, which DFT may not use (10 atoms): 8 s on 4 vCPUs (Intel Xeon).", "r²SCAN single point, 7 runs (10 atoms): from 11 s (288 k-points, light settings) to 29 s (288 k-points, spin-polarised, light settings) on 4 vCPUs, summing to 2.4 min.", "r²SCAN single point, 4 runs (20 atoms, 144 k-points, spin-polarised, light settings): 14 to 18 s each on 16 vCPUs, summing to 65 s.", "r²SCAN relaxation, 2 runs (10 atoms): 10 s (288 k-points, 6 steps) and 13 s (800 k-points, 4 steps) on 16 vCPUs (AMD EPYC).", "r²SCAN single point with band energies (10 atoms, 432 k-points, bands at 318 k-points): 24 s on 16 vCPUs (Intel Xeon).", "Together these used 40 vCPU-minutes."]}}